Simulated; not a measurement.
{"formula": "Hf2TaCo", "space_group": "P4/mmm", "property": "electric field gradients and quadrupole couplings", "method": {"name": "r²SCAN", "program": "dft", "known_error": "In our tests on 74 crystals, none a known magnet or with a U, 83 quadrupole couplings lay typically 10% from the measured ones, but small ones can be far off, and in four salts with nearly degenerate d orbitals Fe's Mössbauer splittings were mostly 1.6 to 3 times too large."}, "notes": ["The gradients are for atoms at rest. Vzz is the tensor's principal value of largest size. A coupling is the size of eQVzz/h, for the isotope's tabulated quadrupole moment Q (Stone, IAEA, INDC(NDS)-0833, 2021).", "Spin–orbit coupling is left out, which can move the gradients at and beside Hf and Ta. In our tests it moved some heavy elements' by next to nothing, and Bi's in Bi₂Se₃ by over half.", "The gradients are those of the magnetic state, whose order, uneven filling of the orbitals or slight distortion can give a site a gradient or an asymmetry that the structure's symmetry forbids. Where it makes a site's atoms differ, the largest is given. An NQR line leaves out the hyperfine field of that order, which would split it.", "The remaining notes are on the crystal's structure and ground state.", "r²SCAN puts the magnetic metals Cr, Fe and Co too low in energy beside many of their compounds, so one that has been made can seem unstable, most of all where that element is among its competing phases.", "r²SCAN can give a metal moments that are too large, or that the real one lacks, and can choose the wrong order."], "caution": "Some of these results are doubtful; see the notes after them.", "values": {"sites": {"Hf": {"Vzz_1e21_V_per_m2": -0.6, "asymmetry": 0.0, "isotope": "177Hf", "quadrupole_coupling_size_MHz": 48.8, "highest_NQR_line_MHz": 10.5}, "Ta": {"Vzz_1e21_V_per_m2": 3.25, "asymmetry": 0.0, "isotope": "181Ta", "quadrupole_coupling_size_MHz": 249, "highest_NQR_line_MHz": 53.5}, "Co": {"Vzz_1e21_V_per_m2": -0.62, "asymmetry": 0.0, "Vzz_axis": "along c", "isotope": "59Co", "quadrupole_coupling_size_MHz": 6.28, "highest_NQR_line_MHz": 1.35}}}, "structure": {"cell": {"a": 3.132, "c": 7.327}, "sites": [["Hf", "2g", 0, 0, 0.2794], ["Ta", "1c", 0.5, 0.5, 0], ["Co", "1d", 0.5, 0.5, 0.5]], "relaxed_in": "r²SCAN", "starting_structure": "a calculated one from the Alexandria database"}, "ground_state": {"method": "r²SCAN", "program": "dft", "energy_above_hull_meV_per_atom": 80, "magnetic_order": "ferromagnetic"}, "notes_on_the_results": {"notes": ["By Löwdin's projections, Co's d orbitals hold 7.79 electrons, and dxy + dx²−y² − (dxz + dyz)/2 − dz² is 0.00, with z along the axis of Vzz. These counts move charge from anions to cations, so they compare only between sites with like neighbours, and to about 0.03 electron. A positive imbalance makes Vzz more positive, but uneven p orbitals, which aren't counted, often outweigh it.", "At Hf and Ta, a coarser mesh of k-points may change the gradient by up to a quarter, or by 0.04 × 10²¹ V/m² where it is small."]}, "run_times": {"this_property": ["r²SCAN single point with electric field gradients, 2 runs (4 atoms, spin-polarised): 42 s (5,408 k-points) and 93 s (13,750 k-points) on 16 vCPUs (AMD EPYC).", "r²SCAN single point (4 atoms, 2,904 k-points, spin-polarised): 99 s on 4 vCPUs (AMD EPYC).", "Together these used 43 vCPU-minutes."]}}